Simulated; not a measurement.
{"formula": "Nb3Br8", "space_group": "R-3m", "property": "relaxed structure and ground state", "method": {"name": "r²SCAN+D3", "program": "dft", "in_general": "The crystal is relaxed with density functional theory in a plane-wave PAW code, using r²SCAN+D3, with spin. That is r²SCAN, a meta-GGA functional, with the D3(BJ) correction for dispersion forces. DFT starts from a learned potential's guess (PET-MAD or PET-OMat) where that lies near the starting structure, and from the starting structure too where the guess goes far. A few collinear magnetic orders are tried wherever a moment survives, and the relaxation keeps the starting symmetry unless such an order lowers it. All this is at 0 K, for perfectly ordered crystals, without zero-point energy, spin–orbit coupling or a Hubbard U. D3 adds an attraction between pairs of atoms, whose strength goes by their elements and their numbers of neighbours. It is used with Becke–Johnson damping and without its three-body term. D4 has one, but its pair terms differ too, since they depend on charges and have other fitted numbers. In the binding between layers, chains or molecules, that difference outweighed the triples in about half of 38 crystals that we compared. For some elements the pairs' strength can change abruptly with the number of neighbours, which put steps of up to 75 meV per atom in the energies of their measured crystals as we scaled the cells. Such steps turned up with Cr, Mn, Fe, Co, Ni, Ge, Mo, Tc, Ru, Pd, In, Sn, W, Re, Tl and Pb, though seldom with some of them."}, "values": {"volume_Å3_per_atom": 25.83, "density_g_per_cm3": 5.36, "formation_energy_eV_per_atom": -1.107, "band_gap_eV": 0.58, "least_direct_gap_eV": 0.64, "magnetic_order": "antiferromagnetic", "net_spin_moment_μB_per_formula_unit": 0.0, "largest_atomic_spin_moment_μB": 0.17}, "structure": {"cell": {"a": 7.089, "c": 39.169}, "sites": [["Nb", "18h", 0.1343, 0.8657, 0.4154], ["Br", "6c", 0, 0, 0.2152], ["Br", "6c", 0, 0, 0.3649], ["Br", "18h", 0.1637, 0.8363, 0.9545], ["Br", "18h", 0.1665, 0.8335, 0.5399]], "relaxed_in": "r²SCAN+D3", "starting_structure": "a measured one from the Crystallography Open Database", "before_relaxation": {"space_group": "R-3m", "cell": {"a": 7.08, "c": 38.975}, "sites": [["Nb", "18h", 0.1357, 0.8643, 0.4159], ["Br", "6c", 0, 0, 0.2152], ["Br", "6c", 0, 0, 0.3648], ["Br", "18h", 0.163, 0.837, 0.9545], ["Br", "18h", 0.1663, 0.8337, 0.5398]]}}, "measured": ["Measured at an unlisted temperature: a = 7.080 Å and c = 38.975 Å (Journal of the Less-Common Metals 11, 31, 1966; COD 1539108). The relaxed volume is 0.8% larger. In the measured cell, the relaxed fractional coordinates put every atom within 0.03 Å of its measured place."], "notes_on_the_results": {"notes": ["Relaxed Nb₃Br₈: space group R-3m, 22 atoms in the primitive cell, 25.83 Å³ per atom, 5.36 g/cm³", "Neighbours: Nb has 6 Br at 2.57 to 2.82 Å and 2 Nb at 2.86 Å [NbBr₆ octahedron, angles 79 to 112°]. Br1 has 3 Nb at 2.82 Å. Br2 has 3 Nb at 2.58 Å. Br3 has 2 Nb at 2.70 Å (103° apart). Br4 has 2 Nb at 2.57 Å (68° apart).", "The strongest bonds, judged by their lengths, form layers, and the shortest contact between those is Br–Br at 3.67 Å.", "Formation energy: −1.107 eV per atom, from bcc Nb (space group Im-3m) and solid Br₂ (space group Cmce).", "Magnetism: antiferromagnetic, with no net moment. Spins are parallel out to 6.18 Å, and opposed in all of the Nb–Nb pairs at 6.48 Å and in all at 6.83 Å. The spins form alternating (001) layers, 6.4 to 6.6 Å apart. The moments within atomic spheres, whose radii are about 0.4 of each atom's shortest bond and so grow with it, are Nb ±0.17 μB.", "This is the lowest state found from 17 collinear starts. On the structure relaxed from parallel spins, rougher runs with fewer k-points give the states these energies in meV per Nb, by the share of Nb–Nb pairs that are opposed: this order (none at 4.23 Å, all at 6.48 Å and all at 6.91 Å), −10.9; none at 4.23 Å, none at 6.48 Å and all at 6.91 Å, −10.5; 2/3 at 4.23 Å, 2/3 at 6.48 Å and all at 6.91 Å, −9.6; none at 4.23 Å, all at 6.48 Å and none at 6.91 Å, −0.4; parallel, 0. With each relaxed and with the full k-points, this state lies 11.6 meV per Nb below parallel spins. The list leaves out further states, from +1.1 up.", "Band gap (r²SCAN+D3): 0.58 eV, indirect, from the zone-boundary point k = (0, 0, 1.5) to the zone-boundary point k = (0.5, 0, 0.5). The least direct gap is 0.64 eV, at the zone-boundary point k = (0, 0, 1.5). Here k is in the reciprocal axes of the conventional cell."]}, "run_times": {"this_calculation": ["r²SCAN+D3 single point, 6 runs (22 atoms): from 9 s (25 k-points, light settings) to 21 s (25 k-points, spin-polarised, light settings) on 4 vCPUs (AMD EPYC), summing to 83 s.", "r²SCAN+D3 single point, 15 runs (spin-polarised): from 7 s (44 atoms, 16 k-points, light settings) to 34 s (44 atoms, 18 k-points, light settings) on 16 vCPUs, summing to 3.9 min.", "r²SCAN+D3 relaxation, 3 runs (22 atoms, spin-polarised): from 8 s (81 k-points, 2 steps) to 28 s (32 k-points, 7 steps) on 16 vCPUs (AMD EPYC), summing to 58 s.", "r²SCAN+D3 single point with band energies, 2 runs (22 atoms, 81 k-points, spin-polarised): 44 s (bands at 48 k-points) and 56 s (bands at 39 k-points) on 16 vCPUs (AMD EPYC).", "s-dftd3, D3 dispersion energies at several volumes (22 atoms): 1 s on 4 vCPUs (AMD EPYC).", "Together these used 1.8 vCPU-hours."]}}